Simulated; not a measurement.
{"formula": "Nd3Ni13B2", "space_group": "P6/mmm", "property": "sound speeds, the Debye temperature, and rough estimates of the thermal conductivity", "method": {"name": "Christoffel's equation for sound, starting from the crystal as relaxed in r²SCAN+rVV10", "program": "dft", "run_in": "r²SCAN+rVV10", "by_quantity": ["Debye temperature, longitudinal speed of sound, transverse speed of sound: r²SCAN+rVV10, from the elastic constants"], "in_general": "The elastic constants, from strained cells in the ground state's own method, give the speeds and the Debye temperature. Cahill's model gives the conductivity of a glass, and Slack's formula a rough one for the crystal, with no scattering calculated and the anharmonicity guessed from Poisson's ratio. In our test on 51 measured crystals, with r²SCAN's elastic constants, Slack's was typically off by a factor of 2.6, either way. The ground state's own program gives the stresses. Our own scripts fit the elastic constants to them, and apply the published formulas.", "caveats": ["Our PAW files hold the 4f electrons of Nd in the core, as those of a trivalent ion, so its 4f moments and levels are left out unless a method treats that shell by name."]}, "values": {"longitudinal_sound_speed_of_a_polycrystal_in_km/s": 5.56, "shear_sound_speed_of_a_polycrystal_in_km/s": 2.98, "Debye_mean_of_the_sound_speeds_in_km/s": 3.33, "highest_sound_speed_in_any_direction_in_km/s": 5.88, "lowest_sound_speed_in_any_direction_in_km/s": 2.91, "acoustic_impedance_of_a_polycrystal_in_MRayl": 48.6, "Debye_temperature_from_the_elastic_constants_in_K": 423, "least_lattice_thermal_conductivity_at_300_K_by_Cahill's_model_in_W/(m_K)": 1.02, "lattice_thermal_conductivity_at_300_K_by_Slack's_formula_in_W/(m_K)": null}, "structure": {"cell": {"a": 4.974, "c": 10.795}, "sites": [["Nd", "1a", 0, 0, 0], ["Nd", "2e", 0, 0, 0.3275], ["Ni", "3g", 0.5, 0, 0.5], ["Ni", "4h", "1/3", "2/3", 0.3197], ["Ni", "6i", 0.5, 0, 0.1335], ["B", "2c", "1/3", "2/3", 0]], "relaxed_in": "r²SCAN+rVV10", "starting_structure": "a measured one from the Crystallography Open Database"}, "notes_on_the_results": {"notes": ["Sound, from the elastic constants by the DFT code's r²SCAN+rVV10: in a polycrystal 5.56 km/s lengthwise and 2.98 in shear, from a bulk modulus of 166 GPa, a shear modulus of 77.8 GPa and a density of 8.74 g/cm³. Its acoustic impedance is 48.6 MRayl.", "The three waves' speeds in km/s are 5.50, 2.96 and 2.91 along a; 5.88, 2.91 and 2.91 along c. Over all directions they range from 2.91 to 5.88.", "Debye temperature: 423 K, from a mean speed of 3.33 km/s, which is over the single crystal's directions and weights the slowest waves most.", "Cahill's model gives 1.02 W/(m K) at 300 K for the conductivity that its lattice would have as a glass, which is roughly the least that it could have.", "In r²SCAN+rVV10 it is a metal, whose electrons carry and scatter heat, so Slack's estimate is left out."]}, "run_times": {"this_calculation": ["r²SCAN+rVV10 relaxation in a fixed cell for the elastic constants, 3 runs (36 atoms, 507 k-points, spin-polarised): from 6.0 min (4 steps) to 14 min (5 steps) on 16 vCPUs, summing to 35 min.", "r²SCAN+rVV10 relaxation in a fixed cell for the elastic constants, 2 runs (36 atoms, 507 k-points, spin-polarised): 11 min (5 steps) and 11 min (6 steps) on 32 vCPUs (AMD EPYC).", "Together these used 21 vCPU-hours."]}}